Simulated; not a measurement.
{"formula": "Rb2CoCl4", "space_group": "Pnma", "property": "surface energy and band edges", "of": {"face": "(0 1 0)", "termination": "Cl, with Rb2CoCl2 at 1.82 Å beneath it as cut"}, "method": {"name": "r²SCAN+U+rVV10 (U = 2.3 eV on Co) on a slab", "program": "dft"}, "notes": ["The cut isn't flat, but goes round some atoms.", "The cut breaks 17.3 Rb–Cl (3.30 to 3.71 Å) bonds per nm², for the two new faces together.", "In the slab, the orbitals that have a U started from the crystal's own filling. The free atoms were slightly shaken. The outer ions' other fillings weren't searched, and one may lie lower.", "The slab is bare and stoichiometric. A learned potential (PET-OMat) chose its cut and starting positions, from which r²SCAN+U+rVV10 relaxed it.", "The remaining notes are on the crystal's structure and ground state.", "In our tests on five chlorides and bromides, the gap in r²SCAN with a U was up to 1.5 eV too narrow.", "r²SCAN+U+rVV10 can choose the wrong magnetic order, or give one to a crystal that really has none."], "caution": "Some of these results are doubtful; see the notes after them.", "values": {"surface_energy_J_per_m2": null, "ionisation_energy_eV": null, "electron_affinity_eV": null}, "structure": {"cell": {"a": 9.249, "b": 7.089, "c": 12.511}, "sites": [["Rb", "4c", 0.019, 0.25, 0.1742], ["Rb", "4c", 0.3724, 0.25, 0.9132], ["Co", "4c", 0.2747, 0.25, 0.5755], ["Cl", "4c", 0.1839, 0.25, 0.4068], ["Cl", "4c", 0.5186, 0.25, 0.5914], ["Cl", "8d", 0.1767, -0.0064, 0.6539]], "relaxed_in": "r²SCAN+U+rVV10 (U = 2.3 eV on Co)", "starting_structure": "a measured one from the Crystallography Open Database", "slab": {"atoms": 56, "thickness_A": 14.2, "surface_cell": {"a": 9.25, "b": 12.51, "gamma": 90.0}}}, "ground_state": {"method": "r²SCAN+U+rVV10", "program": "dft", "energy_above_hull_meV_per_atom": 1, "magnetic_order": "ferrimagnetic", "kind_of_order_is_decided_in_this_method": false}, "notes_on_the_results": {"notes": ["More than 3.5 Å below the face, neighbouring atoms move 0.6 Å against each other as the slab relaxes, so it may no longer be a piece of this crystal. So its figures are unreliable, and none is given as a value.", "The remaining notes are on the crystal's structure and ground state.", "An atom of Co has a shortest bond of 2.26 Å, against 2.08 in the starting structure.", "The magnetic order is undecided, since the lowest states are too close to rank with confidence.", "The gap depends on the order: in r²SCAN+U+rVV10 and on the same k-points, another state, with opposed spins and no net moment, has a gap that is 0.07 eV wider."], "on_the_method": {"known_error": "None applies, since it gives no value."}}, "run_times": {"this_property": ["The learned potential PET-OMat, first guess at the structure, which DFT may not use (28 atoms): 8 s on 4 vCPUs (Intel Xeon).", "The learned potential PET-OMat, screening and relaxations of candidate slabs, 4 runs: from 2.4 min (at most 96 atoms, 1 face) to 7.5 min (at most 96 atoms, 13 faces) on 16 vCPUs, summing to 16 min.", "r²SCAN+U+rVV10 relaxation in a fixed cell, 10 runs (spin-polarised): from 47 s (28 atoms, 18 k-points, 4 steps) to 5.6 min (84 atoms, 6 k-points, cell with vacuum, 9 steps) on 16 vCPUs, summing to 24 min.", "r²SCAN+U+rVV10 single point, 12 runs (spin-polarised): from 16 s (28 atoms, 4 k-points, cell with vacuum) to 2.8 min (56 atoms, 6 k-points, cell with vacuum) on 16 vCPUs, summing to 17 min.", "r²SCAN+U+rVV10 single point with band energies, 5 runs (spin-polarised): from 12 s (28 atoms, 8 k-points, bands at 1 k-point) to 12 min (84 atoms, 6 k-points, bands at 17 k-points, cell with vacuum) on 16 vCPUs, summing to 21 min.", "HSE06 single point with band energies (28 atoms, 8 k-points, bands at 1 k-point, spin-polarised): 66 s on 32 vCPUs (Intel Xeon).", "HSE06 single point (28 atoms, 4 k-points, spin-polarised, cell with vacuum): 12 min on 16 vCPUs (AMD EPYC).", "HSE06 single point (56 atoms, 2 k-points, spin-polarised, cell with vacuum): 39 min on 32 vCPUs (Intel Xeon).", "Together these used 45 vCPU-hours.", "These runs were for 4 cuts of its faces together."]}}